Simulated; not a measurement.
{"material": "amorphous Si₀.₉Dy₀.₁O₁.₉₅ on monolayer WS₂", "family": "amorphous insulators on monolayer channels", "design": {"channel": "WS2", "host": "Si", "guest": "Dy", "share": 0.1, "nitrogen": 0}, "what": "one cell of amorphous Si₀.₉Dy₀.₁O₁.₉₅", "formula": "Dy4O76Si35", "method": "Quenched from the melt with the learned potential PET-MAD, which also gave the vibrations, and relaxed with its cell in r²SCAN (our DFT code). The gap with vibrations is from one snapshot, so its difference from the gap at rest is noisy. A gap is at Γ. It passes over one filled level for every 20 anions, and up to as many empty ones that are spread over fewer than ten atoms. The optical permittivity is from r²SCAN in VASP.", "check_against_measurements": {"summary": "This method failed its check, against 20 barriers for holes by photoemission on MoS₂ and WS₂ of one or more layers. A change of insulator was 1.31 eV off (root mean square), where 0.5 was allowed and predicting no change gives 1.28. The values were 1.0 eV off, and the worst, one each of TiO₂ and ZnO, 2.5 eV. Three changes of channel on silica were 0.95 eV off, against 0.57. Six conduction edges by internal photoemission were from 0.4 eV too low to 1.4 eV too high. These figures are from before hydrogen was tethered to the anions in the melt. The channel's gap, which the barrier for electrons subtracts, is unchecked, as are the density, the permittivity and the bonds.", "properties": {}}, "known_limit": "Where our DFT code holds a lanthanide's 4f shell in the core, it uses pslibrary's PAW files with an added f projector. That projector was set by agreement with VASP, so a repeat in VASP isn't wholly independent.", "caveats": ["The learned potential treated Dy as Y. DFT has Dy with its 4f shell in the core, so the edges leave out any 4f levels.", "By our own rule, a cell is partly crystallised if its cations' strongest Bragg peak is over half a perfect crystal's. Glassy ones have 0.15 to 0.4 of it, and some lie between.", "The hybrid's gaps of these glasses can miss those of real films by about 2 eV either way. Silica's is 9.9 eV against a measured 8.9 (Afanas'ev and Stesmans, 2000)."], "quench_ps": 14.1, "partly_crystallised": false, "density_g_cm3": 2.921, "optical_permittivity_zz": 2.366, "gap_ev": {"r2scan": 4.94, "hse06": 6.021, "dielectric_dependent_pbe0": 8.507, "dielectric_dependent_pbe0_with_vibrations": 8.458}, "cations": {"Dy": {"anions_around": 6.0, "median_bond_angstrom": 2.31}, "Si": {"anions_around": 4.0, "median_bond_angstrom": 1.618}}, "largest_force_left_ev_angstrom": 0.06, "structure_from_learned_potential": {"lattice_angstrom": [[11.806, 0.0, 0.0], [0.0, 11.806, 0.0], [0.0, 0.0, 11.806]], "sites_fractional": [["O", 0.2568, 0.9588, 0.3605], ["O", 0.8898, 0.2878, 0.9845], ["O", 0.9501, 0.1166, 0.6107], ["O", 0.5849, 0.3892, 0.6625], ["Si", 0.0135, 0.9746, 0.872], ["Si", 0.6758, 0.9687, 0.3336], ["Si", 0.6611, 0.8924, 0.5775], ["Si", 0.6263, 0.5017, 0.5952], ["O", 0.2744, 0.3616, 0.3383], ["O", 0.6841, 0.857, 0.8698], ["O", 0.0041, 0.1008, 0.9255], ["Si", 0.6308, 0.7569, 0.2087], ["O", 0.3853, 0.0552, 0.7176], ["O", 0.8151, 0.5168, 0.3399], ["Si", 0.9722, 0.2272, 0.6844], ["Si", 0.6714, 0.8967, 0.0004], ["Si", 0.1542, 0.7764, 0.9282], ["O", 0.8396, 0.3044, 0.4197], ["O", 0.1076, 0.7754, 0.6265], ["Si", 0.1681, 0.2967, 0.8221], ["O", 0.383, 0.0376, 0.9847], ["Si", 0.5012, 0.1043, 0.9916], ["O", 0.6096, 0.8024, 0.0788], ["Si", 0.2455, 0.7308, 0.1634], ["O", 0.0751, 0.2123, 0.1109], ["O", 0.1585, 0.7355, 0.2728], ["Si", 0.1804, 0.314, 0.424], ["O", 0.4471, 0.4131, 0.8868], ["O", 0.3339, 0.6293, 0.1759], ["O", 0.6293, 0.562, 0.8777], ["O", 0.6074, 0.0161, 0.9923], ["O", 0.4175, 0.6325, 0.8931], ["O", 0.5054, 0.5244, 0.0663], ["Si", 0.107, 0.4294, 0.6372], ["O", 0.262, 0.6406, 0.7258], ["O", 0.9707, 0.8469, 0.1939], ["O", 0.8944, 0.3036, 0.2095], ["O", 0.5361, 0.1828, 0.5871], ["O", 0.5269, 0.1778, 0.1078], ["Si", 0.0472, 0.1081, 0.1946], ["Si", 0.4984, 0.1389, 0.2367], ["Si", 0.7487, 0.5684, 0.8059], ["O", 0.572, 0.9751, 0.6374], ["Si", 0.2813, 0.9778, 0.2247], ["O", 0.0565, 0.3367, 0.3751], ["O", 0.5156, 0.5825, 0.5807], ["O", 0.0962, 0.9796, 0.7642], ["O", 0.0901, 0.8953, 0.9588], ["Si", 0.4779, 0.7141, 0.5784], ["O", 0.9443, 0.0472, 0.1287], ["Si", 0.017, 0.7601, 0.2888], ["Si", 0.4168, 0.2899, 0.8374], ["O", 0.1914, 0.3914, 0.5371], ["O", 0.7584, 0.7144, 0.2322], ["O", 0.4563, 0.2431, 0.3093], ["O", 0.0912, 0.3176, 0.9304], ["O", 0.4473, 0.7582, 0.7095], ["O", 0.8144, 0.6915, 0.8162], ["Si", 0.1275, 0.669, 0.7083], ["Dy", 0.2054, 0.7991, 0.4652], ["O", 0.4414, 0.3655, 0.4882], ["Si", 0.8735, 0.937, 0.1623], ["O", 0.1804, 0.4125, 0.7536], ["Si", 0.8341, 0.5951, 0.2298], ["O", 0.1772, 0.7124, 0.0458], ["O", 0.6937, 0.3236, 0.9307], ["O", 0.2138, 0.1792, 0.4473], ["O", 0.8344, 0.4655, 0.8369], ["Si", 0.505, 0.5306, 0.9285], ["O", 0.6684, 0.3568, 0.2761], ["O", 0.1015, 0.206, 0.7432], ["O", 0.807, 0.5302, 0.1153], ["Si", 0.4902, 0.3103, 0.6035], ["Si", 0.3568, 0.7084, 0.7981], ["O", 0.1777, 0.9769, 0.5465], ["O", 0.6035, 0.0801, 0.3024], ["Dy", 0.0055, 0.9458, 0.6016], ["O", 0.0191, 0.8139, 0.4141], ["O", 0.0847, 0.7002, 0.8378], ["O", 0.3705, 0.7379, 0.5002], ["O", 0.3934, 0.0516, 0.2231], ["Si", 0.7924, 0.8251, 0.7945], ["Si", 0.747, 0.4022, 0.3758], ["Si", 0.457, 0.5674, 0.188], ["Dy", 0.7497, 0.358, 0.1132], ["Si", 0.0111, 0.2256, 0.9918], ["Si", 0.4108, 0.362, 0.354], ["O", 0.1632, 0.0341, 0.1869], ["O", 0.9946, 0.3516, 0.6273], ["O", 0.9629, 0.6407, 0.2559], ["O", 0.5943, 0.7794, 0.5427], ["Si", 0.2598, 0.0522, 0.468], ["O", 0.303, 0.856, 0.1654], ["O", 0.9018, 0.9066, 0.8256], ["Si", 0.9419, 0.273, 0.3305], ["O", 0.4507, 0.4678, 0.2791], ["O", 0.501, 0.1944, 0.886], ["O", 0.2789, 0.8097, 0.8656], ["O", 0.7104, 0.9556, 0.4663], ["O", 0.0715, 0.5617, 0.6436], ["Dy", 0.2736, 0.0255, 0.8433], ["O", 0.7991, 0.907, 0.0516], ["O", 0.5426, 0.6593, 0.2385], ["O", 0.6021, 0.8612, 0.2931], ["O", 0.396, 0.3003, 0.7024], ["Si", 0.4713, 0.0648, 0.6139], ["O", 0.7194, 0.5651, 0.6717], ["O", 0.8672, 0.2505, 0.7723], ["Si", 0.8132, 0.3311, 0.8714], ["O", 0.3924, 0.0451, 0.5012], ["O", 0.0002, 0.1418, 0.3193], ["O", 0.6732, 0.4518, 0.4799], ["O", 0.7706, 0.8617, 0.6606], ["O", 0.7945, 0.9691, 0.2677], ["O", 0.2865, 0.2407, 0.8689]]}, "structure_after_r2scan": {"lattice_angstrom": [[11.689, 0.327, -0.52], [0.327, 11.832, -0.215], [-0.52, -0.215, 11.746]], "sites_fractional": [["O", 0.2575, 0.9606, 0.3661], ["O", 0.9016, 0.293, 0.9835], ["O", 0.9541, 0.1345, 0.5835], ["O", 0.6205, 0.3801, 0.6574], ["Si", 0.0047, 0.9762, 0.8689], ["Si", 0.6759, 0.9669, 0.3462], ["Si", 0.6657, 0.8777, 0.5897], ["Si", 0.6394, 0.4985, 0.5974], ["O", 0.2758, 0.3756, 0.3611], ["O", 0.6776, 0.8427, 0.8765], ["O", 0.0102, 0.1036, 0.9238], ["Si", 0.626, 0.7503, 0.2105], ["O", 0.387, 0.0657, 0.7178], ["O", 0.8368, 0.5131, 0.3454], ["Si", 0.9696, 0.2368, 0.6733], ["Si", 0.6359, 0.8819, 0.9996], ["Si", 0.1689, 0.7862, 0.9091], ["O", 0.8464, 0.3025, 0.4187], ["O", 0.1123, 0.7838, 0.6026], ["Si", 0.1654, 0.3121, 0.8308], ["O", 0.3304, 0.0685, 0.9617], ["Si", 0.4641, 0.0938, 0.9814], ["O", 0.5984, 0.7791, 0.0749], ["Si", 0.2465, 0.7312, 0.1545], ["O", 0.0776, 0.1993, 0.124], ["O", 0.1536, 0.7457, 0.253], ["Si", 0.1869, 0.319, 0.4357], ["O", 0.4658, 0.4154, 0.8928], ["O", 0.3311, 0.6218, 0.172], ["O", 0.641, 0.5637, 0.8971], ["O", 0.5336, 0.9726, 0.9678], ["O", 0.4242, 0.6328, 0.8912], ["O", 0.5161, 0.5254, 0.0769], ["Si", 0.0923, 0.4399, 0.6398], ["O", 0.2659, 0.6391, 0.7083], ["O", 0.9398, 0.8406, 0.1724], ["O", 0.8911, 0.2852, 0.2085], ["O", 0.5566, 0.169, 0.6077], ["O", 0.5165, 0.1428, 0.1069], ["Si", 0.0371, 0.098, 0.1965], ["Si", 0.486, 0.1302, 0.2365], ["Si", 0.7546, 0.5706, 0.8242], ["O", 0.5776, 0.9607, 0.6536], ["Si", 0.2744, 0.9701, 0.2291], ["O", 0.06, 0.3344, 0.3744], ["O", 0.5175, 0.5701, 0.574], ["O", 0.0493, 0.9785, 0.7435], ["O", 0.114, 0.9104, 0.9403], ["Si", 0.4849, 0.7047, 0.5748], ["O", 0.9217, 0.0496, 0.1308], ["Si", 0.012, 0.7689, 0.2712], ["Si", 0.4296, 0.296, 0.836], ["O", 0.1874, 0.3872, 0.5581], ["O", 0.7564, 0.7052, 0.2409], ["O", 0.4447, 0.2507, 0.2848], ["O", 0.1111, 0.3069, 0.9493], ["O", 0.4547, 0.7472, 0.7055], ["O", 0.8265, 0.6859, 0.8447], ["Si", 0.1293, 0.6791, 0.6863], ["Dy", 0.2111, 0.8038, 0.4551], ["O", 0.4697, 0.3479, 0.4852], ["Si", 0.8483, 0.9488, 0.1687], ["O", 0.1477, 0.4318, 0.7722], ["Si", 0.8429, 0.5903, 0.2361], ["O", 0.1865, 0.7192, 0.0261], ["O", 0.6981, 0.3183, 0.915], ["O", 0.2278, 0.1845, 0.4529], ["O", 0.8414, 0.4613, 0.8451], ["Si", 0.5169, 0.5338, 0.9379], ["O", 0.673, 0.3758, 0.2677], ["O", 0.1041, 0.2136, 0.7451], ["O", 0.8153, 0.5227, 0.1187], ["Si", 0.5178, 0.3017, 0.6087], ["Si", 0.364, 0.7055, 0.7876], ["O", 0.1892, 0.9889, 0.5551], ["O", 0.5931, 0.0792, 0.3207], ["Dy", 0.0013, 0.9603, 0.5599], ["O", 0.0206, 0.8391, 0.3921], ["O", 0.0896, 0.717, 0.8132], ["O", 0.3766, 0.7339, 0.4876], ["O", 0.3749, 0.0533, 0.2263], ["Si", 0.7955, 0.8181, 0.8177], ["Si", 0.758, 0.4102, 0.3751], ["Si", 0.4606, 0.565, 0.1965], ["Dy", 0.7504, 0.3582, 0.106], ["Si", 0.0234, 0.2238, 0.9972], ["Si", 0.4139, 0.3639, 0.3555], ["O", 0.1437, 0.0051, 0.1856], ["O", 0.982, 0.3628, 0.6245], ["O", 0.9696, 0.6429, 0.262], ["O", 0.5998, 0.7666, 0.5465], ["Si", 0.269, 0.0549, 0.4752], ["O", 0.3129, 0.8483, 0.1737], ["O", 0.8911, 0.9053, 0.8721], ["Si", 0.9459, 0.2652, 0.334], ["O", 0.45, 0.4706, 0.2886], ["O", 0.4996, 0.1891, 0.8949], ["O", 0.2884, 0.8113, 0.8495], ["O", 0.7115, 0.9406, 0.4814], ["O", 0.0622, 0.5736, 0.6253], ["Dy", 0.2401, 0.0462, 0.7999], ["O", 0.742, 0.9375, 0.0749], ["O", 0.5399, 0.6625, 0.2518], ["O", 0.6049, 0.8657, 0.2852], ["O", 0.4223, 0.3115, 0.6996], ["Si", 0.4813, 0.0611, 0.6276], ["O", 0.7155, 0.5741, 0.6886], ["O", 0.871, 0.251, 0.763], ["Si", 0.818, 0.3288, 0.8663], ["O", 0.4058, 0.0411, 0.5051], ["O", 0.0076, 0.1323, 0.327], ["O", 0.6951, 0.4652, 0.4825], ["O", 0.7775, 0.8464, 0.6803], ["O", 0.7985, 0.9757, 0.2925], ["O", 0.2965, 0.2688, 0.8522]]}, "run_times": ["r²SCAN and HSE06 on the channel in our DFT code, 2 runs (3 to 12 atoms): 22 to 28 s each on 16 vCPUs (AMD EPYC, Intel Xeon).", "melt, quench and vibrations of the glass with PET-MAD, 6 runs (115 atoms): 2,038 to 2,723 s each on 4 vCPUs (AMD EPYC).", "r²SCAN relaxation of the glass in our DFT code, 6 runs (115 atoms): 139 to 423 s each on 16 vCPUs (AMD EPYC, Intel Xeon).", "levels of the glass in our DFT code, once with HSE06 and twice with dielectric-dependent PBE0, 6 runs (115 atoms): 228 to 382 s each on 16 vCPUs (AMD EPYC, Intel Xeon).", "melt and quench of the film with PET-MAD, 16 runs (136 atoms): 993 to 2,637 s each on 4 vCPUs (AMD EPYC, Intel Xeon).", "relaxation of the sheet on the film with PET-MAD and D3, 16 runs (172 atoms): 380 to 764 s each on 4 vCPUs (AMD EPYC, Intel Xeon).", "r²SCAN+rVV10 relaxation of the stack in our DFT code, 16 runs (172 atoms): 60 to 128 s each on 16 vCPUs (AMD EPYC, Intel Xeon)."]}